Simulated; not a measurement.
{"formula": "Rb2LiLuCl6", "space_group": "Fm-3m", "property": "effective masses", "method": {"name": "r²SCAN+rVV10 without spin–orbit coupling or phonons, as the bare bands' conductivity masses, averaged over each edge's carriers at 300 K", "program": "The DFT code and BoltzTraP2 26.3.1", "known_error": "In our tests against HSE06 with spin–orbit coupling, r²SCAN's mean masses were 8% off for the electrons of 12 semiconductors and 13% off for the holes of nine, which were mostly too light."}, "notes": ["The distance to the next band is the least at one k-point, among the states within 0.1 eV of the edge.", "Spin–orbit coupling splits a degenerate valence top, and in our tests on nine cubic crystals made the holes' density-of-states mass 1.8 times lighter.", "The remaining notes are on the crystal's structure and ground state.", "The gap of a halide in r²SCAN+rVV10 is typically 25 to 35% too narrow, by our tests."], "structure": {"cell": {"a": 10.156}, "sites": [["Rb", "8c", 0.25, 0.25, 0.25], ["Li", "4a", 0, 0, 0], ["Lu", "4b", 0.5, 0.5, 0.5], ["Cl", "24e", 0.2481, 0, 0]], "relaxed_in": "r²SCAN+rVV10", "starting_structure": "a calculated one from the Alexandria database"}, "values": {"electron_mass_mₑ": 1.5, "electron_density_of_states_mass_mₑ": 3.2, "effective_density_of_conduction_states_at_300_K_per_cm3": 1.5e+20, "conduction_bottom_at": "Γ", "distance_to_the_next_conduction_band_eV": 0.0, "hole_mass_mₑ": 2.0, "hole_density_of_states_mass_mₑ": 7.7, "effective_density_of_valence_states_at_300_K_per_cm3": 5.4e+20, "valence_top_at": "Γ", "distance_to_the_next_valence_band_eV": 0.0}, "ground_state": {"method": "r²SCAN+rVV10", "program": "dft", "energy_above_hull_meV_per_atom": 0, "magnetic_order": "none"}, "notes_on_the_results": {"notes": ["Three bands meet at the conduction bottom, to within 5 meV.", "Three bands meet at the valence top, to within 5 meV."]}, "run_times": {"this_property": ["r²SCAN+rVV10 single point with band energies, 2 runs (10 atoms, 4×4×4 k-mesh): 10 s (bands at 17 k-points) and 11 s (bands at 16 k-points) on 4 vCPUs (Intel Xeon).", "r²SCAN+rVV10 single point with band energies, 4 runs (10 atoms, 4×4×4 k-mesh): from 6 s (bands at 163 k-points) to 14 s (bands at 320 k-points) on 16 vCPUs, summing to 39 s.", "BoltzTraP2, band interpolation and Boltzmann transport (10 atoms, 10 bands, 252 irreducible k-points): 13 s on 4 vCPUs (AMD EPYC).", "Together these used 13 vCPU-minutes."]}}